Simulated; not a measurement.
{"formula": "Na2LiCuF6", "space_group": "P2_1/c", "property": "band gap", "method": {"name": "HSE06, without phonons or spin–orbit coupling", "program": "dft", "known_error": "In our tests on 44 magnetic insulators of 3d metals, HSE06 missed the measured gap, mostly an edge of absorption, by 0.7 eV on average, and was usually too wide."}, "notes": ["Whether the gap is direct is judged in the zone of the magnetic cell, which is twice as large as the crystal's primitive cell and folds its bands.", "Excitations within a partly filled d shell can absorb light far below this gap.", "The remaining notes are on the crystal's structure and ground state.", "r²SCAN can choose the wrong magnetic order, or give one to a crystal that really has none."], "structure": {"cell": {"a": 5.264, "b": 5.431, "c": 9.151, "beta": 124.93}, "sites": [["Na", "4e", 0.2345, 0.057, 0.7492], ["Li", "2a", 0, 0, 0], ["Cu", "2d", 0.5, 0, 0.5], ["F", "4e", 0.1644, 0.1955, 0.4541], ["F", "4e", 0.26, 0.7132, 0.451], ["F", "4e", 0.3491, 0.0271, 0.2575]], "relaxed_in": "r²SCAN", "starting_structure": "a calculated one from the Alexandria database"}, "values": {"band_gap_eV": 4.18, "gap_type": "indirect, but nearly direct", "least_direct_gap_eV": 4.19}, "ground_state": {"method": "r²SCAN", "program": "dft", "energy_above_hull_meV_per_atom": 0, "band_gap_eV": 2.16, "magnetic_order": "antiferromagnetic"}, "run_times": {"this_property": ["HSE06 single point with band energies (40 atoms, 16 k-points, bands at 8 k-points, spin-polarised): 2.9 min on 16 vCPUs (AMD EPYC)."]}}